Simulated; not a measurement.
{"formula": "Ru2TaIn", "space_group": "P4/mmm", "property": "orbital make-up of the electronic states", "method": {"name": "r²SCAN, with Löwdin's projections of the states", "program": "our DFT code", "known_error": "In our tests on 61 crystals, our DFT code and VASP agreed within 0.05 eV on a centre and 1 point on a share nine times in ten, but another choice of orbitals often changes a share by 10 to 60% of itself, and typically moves a centre by 0.1 eV, or by 0.3 for an early metal's d and 0.7 for a metal's p."}, "notes": ["Our DFT code projects the states on free atoms' orbitals, made orthogonal by Löwdin's method, and our own script averages over energy, so counts and shares are approximate.", "A shell's centre is the mean energy of the middle 80% of its filled states, over all its element's atoms, and its marks are the means around their 10% and 90% points. Its count includes its share of the bonds, so a formally empty shell has one too.", "Energies are from the Fermi level, and states are counted down to −12 eV, or −17 for Ta 5d, In 5s and In 5p. A shell may have gaps between its marks, so its centre is a mean and needn't be a level. Weight in a distant band can pull a mark far out, and the centre too.", "Densities of states are of both spins, and are converged to about 5%, except beside narrow peaks and in dips. Those at the Fermi level are averaged over about 0.1 eV, so beside a steep edge they take in its tail.", "The rest of the states lies in shells that aren't named, such as most elements' outer s, or in no orbital, as between the atoms. Most metals' empty p shells aren't projected on, so their neighbours' counts and shares take in part of that weight.", "These states are calculated without spin–orbit coupling, which would split In 5p and Ta 5d."], "values": {"filled_shells": {"Ru 4d": {"electrons_per_atom": 7.4, "centre_eV": -3.14, "lower_mark_eV": -5.2, "upper_mark_eV": -1.5}, "Ta 5d": {"electrons_per_atom": 3.6, "centre_eV": -3.93, "lower_mark_eV": -5.6, "upper_mark_eV": -2.0}, "In 5s": {"electrons_per_atom": 1.0, "centre_eV": -7.38, "lower_mark_eV": -9.6, "upper_mark_eV": -3.8}, "In 5p": {"electrons_per_atom": 2.1, "centre_eV": -4.35, "lower_mark_eV": -7.8, "upper_mark_eV": -1.7}}, "states_at_the_fermi_level_per_eV_per_atom": 0.27, "mean_states_per_eV_per_atom_in_ranges_from_the_fermi_level": {"−1.5 to 0 eV": 0.32, "−0.3 to 0 eV": 0.11, "0 to 0.3 eV": 0.61, "0 to 1.5 eV": 0.96}, "shares_at_the_fermi_level_percent": {"Ru 4d": 81, "Ta 5d": 13, "In 5p": 3, "the rest": 3}, "states_at_the_fermi_level_per_eV_per_atom_of_its_element": {"Ru 4d": 0.43, "Ta 5d": 0.13, "In 5s": 0.005, "In 5p": 0.035}}, "structure": {"cell": {"a": 3.184, "c": 6.347}, "sites": [["Ru", "2g", 0, 0, 0.2332], ["Ta", "1c", 0.5, 0.5, 0], ["In", "1d", 0.5, 0.5, 0.5]], "relaxed_in": "r²SCAN", "starting_structure": "a calculated one from the Open Quantum Materials Database"}, "ground_state": {"method": "r²SCAN", "program": "our DFT code", "energy_above_hull_meV_per_atom": 16, "magnetic_order": "none"}, "notes_on_the_results": {"notes": ["Within 1.5 eV of the Fermi level the density of states, per eV and atom and averaged over about 0.1 eV, is highest (1.71) at +0.65 eV. It stays above half of that from +0.38 to +1.28 eV. Within 1.5 eV of the Fermi level it is lowest (0.090) at −0.30 eV.", "The remaining notes are on the crystal's structure and ground state.", "The crystal lies 16 meV per atom above another structure of this formula, one from the Materials Project in space group Fm-3m."]}, "run_times": {"this_property": ["Our DFT code, r²SCAN single point with density of states (4 atoms, 726 k-points, 4,851-point k-mesh for the density of states): 22 s on 4 vCPUs (AMD EPYC)."]}}